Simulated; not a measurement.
{"formula": "Mn4Ni5Zn", "space_group": "P4/mmm", "property": "relaxed structure and formation energy", "method": {"name": "r²SCAN", "program": "dft", "known_error": "On magnetic metals in our tests, it missed measured formation enthalpies by 0.08 eV per atom and volumes by 2% on average. Its competing phases and elements may have used any of our builds. Put on one zero, their energies agreed within 0.13 meV per atom in nine of ten, but about one magnetic run in fifty ended in another state."}, "notes": ["A learned potential took the relaxation's first steps, and DFT finished it. No distortion of lower symmetry was looked for, except any that an order of spins or orbitals brings, so the crystal may be unstable against one.", "The hull is built from a list of measured and predicted phases of these elements, in the same method. Most of those were relaxed by a learned potential and then loosely by DFT, which in a few left the potential's cell as it was.", "In our tests the cohesive energies of 22 transition metals missed by 0.4 eV per atom on average, and a compound carries its elements' errors in proportion.", "The states at the Fermi level are averaged over about 0.1 eV.", "A label such as Mn1 counts that element's sites, in the structure's order.", "The formation energy is relative to antiferromagnetic δ-Mn (lower in r²SCAN than its usual form), ferromagnetic fcc Ni and hcp Zn.", "Our list of phases has no other structure of this formula, so none was compared.", "r²SCAN can give a metal moments that are too large, or that the real one lacks, and can choose the wrong order.", "r²SCAN's large moments on Mn made several metals' volumes over 5% too large in our tests."], "caution": "Some of these results are doubtful; see the notes after them.", "values": {"formation_energy_eV_per_atom": -0.281, "energy_above_hull_meV_per_atom": 6, "cohesive_energy_eV_per_atom": 4.05, "band_gap_eV": 0.0, "states_at_fermi_level_per_eV_per_atom": 0.4, "unenhanced_sommerfeld_coefficient_mJ_per_K2_per_mol_of_atoms": 0.95, "density_g_per_cm3": 7.84, "volume_Å3_per_atom": 12.26, "magnetic_order": "ferromagnetic", "kind_of_order_is_decided_in_this_method": false, "net_moment_μB_per_formula_unit": 19.49, "dimensions_of_bonding": 3, "is_polar": false, "nearest_neighbours_Å": {"Ni–Zn": 2.49, "Mn–Ni": 2.5}, "neighbours": {"Mn1": "8 Ni at 2.53 Å and 6 Mn at 2.92 Å", "Mn2": "8 Ni (4 at 2.50 and 4 at 2.53 Å), 1 Zn at 2.82 Å and 5 Mn at 2.92 Å", "Ni1": "8 Mn at 2.53 Å and 6 Ni at 2.92 Å", "Ni2": "8 Mn at 2.53 Å and 6 Ni (1 at 2.88 and 5 at 2.92 Å)", "Ni3": "4 Zn at 2.49 Å, 4 Mn at 2.50 Å and 6 Ni (1 at 2.80, 1 at 2.88 and 4 at 2.92 Å)", "Zn": "8 Ni at 2.49 Å, 2 Mn at 2.82 Å and 4 Zn at 2.92 Å"}, "lowest_mixture_of_other_formulas": [{"formula": "MnNi", "space_group": "Pm-3m", "share_of_atoms": 0.6, "formation_energy_eV_per_atom": -0.292, "structure_is_from": "the Materials Project"}, {"formula": "MnNi2Zn", "space_group": "Fm-3m", "share_of_atoms": 0.4, "formation_energy_eV_per_atom": -0.28, "structure_is_from": "the Materials Project"}], "energy_above_that_mixture_meV_per_atom": 6}, "structure": {"cell": {"a": 2.918, "c": 14.402}, "sites": [["Mn", "2g", 0, 0, 0.1014], ["Mn", "2g", 0, 0, 0.3043], ["Ni", "1c", 0.5, 0.5, 0], ["Ni", "2h", 0.5, 0.5, 0.2027], ["Ni", "2h", 0.5, 0.5, 0.4028], ["Zn", "1b", 0, 0, 0.5]], "relaxed_in": "r²SCAN", "before_relaxation": {"source": "a calculated one from the Alexandria database", "space_group": "P4/mmm", "cell": {"a": 2.942, "c": 14.27}, "sites": [["Mn", "2g", 0, 0, 0.1009], ["Mn", "2g", 0, 0, 0.3028], ["Ni", "1c", 0.5, 0.5, 0], ["Ni", "2h", 0.5, 0.5, 0.2017], ["Ni", "2h", 0.5, 0.5, 0.4], ["Zn", "1b", 0, 0, 0.5]]}}, "notes_on_the_results": {"notes": ["The magnetic order is undecided, since the lowest states are too close to rank with confidence."]}, "run_times": {"relaxation_and_ground_state": ["The learned potential PET-OMat, first guess at the structure, which DFT may not use (10 atoms): 8 s on 4 vCPUs (Intel Xeon).", "r²SCAN single point, 8 runs (10 atoms, spin-polarised): from 18 s (72 k-points) to 56 s (392 k-points, light settings) on 4 vCPUs (Intel Xeon), summing to 5.5 min.", "r²SCAN single point, 24 runs (spin-polarised): from 13 s (20 atoms, 196 k-points, light settings) to 74 s (40 atoms, 128 k-points, light settings) on 16 vCPUs (Intel Xeon), summing to 11 min.", "r²SCAN relaxation, 5 runs (spin-polarised): from 16 s (10 atoms, 324 k-points, 6 steps) to 75 s (20 atoms, 243 k-points, 9 steps) on 16 vCPUs (Intel Xeon), summing to 3.6 min.", "r²SCAN single point with band energies (10 atoms, 784 k-points, bands at 198 k-points, spin-polarised): 30 s on 16 vCPUs (Intel Xeon).", "Together these used 4.4 vCPU-hours."]}}